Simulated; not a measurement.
{"formula": "C8H6Cl2LiN2O5", "space_group": "P-1", "property": "electric field gradients and quadrupole couplings", "method": {"name": "r²SCAN+rVV10", "program": "dft", "known_error": "In our tests on 74 crystals, 83 quadrupole couplings of various elements lay typically 10% from the measured ones, and within 25% four times in five, though small ones can be far off."}, "notes": ["The gradients are for atoms at rest. Vzz is the tensor's principal value of largest size. A coupling is the size of eQVzz/h, for the isotope's tabulated quadrupole moment Q (Stone, IAEA, INDC(NDS)-0833, 2021). A site's number counts its element's sites in the structure's order.", "Our tests had no ²H, and no ¹⁴N in a molecule. Where water or a CH₃, NH₃ or NH₄ group turns, a measured coupling is an average, and can be far smaller."], "caution": "Some of these results are doubtful; see the notes after them.", "values": {"sites": {"Li": {"Vzz_1e21_V_per_m2": 0.127, "asymmetry": 0.66, "isotope": "7Li", "quadrupole_coupling_size_MHz": 0.123, "highest_NQR_line_MHz": 0.066}, "C1": {"Vzz_1e21_V_per_m2": -2.68, "asymmetry": 0.65}, "C2": {"Vzz_1e21_V_per_m2": -2.59, "asymmetry": 0.79}, "C3": {"Vzz_1e21_V_per_m2": 3.03, "asymmetry": 0.14}, "C4": {"Vzz_1e21_V_per_m2": 2.95, "asymmetry": 0.18}, "C5": {"Vzz_1e21_V_per_m2": -1.32, "asymmetry": 0.23}, "C6": {"Vzz_1e21_V_per_m2": -3.48, "asymmetry": 0.12}, "C7": {"Vzz_1e21_V_per_m2": -1.28, "asymmetry": 0.31}, "C8": {"Vzz_1e21_V_per_m2": -3.36, "asymmetry": 0.07}, "O1": {"Vzz_1e21_V_per_m2": -13.3, "asymmetry": 0.82, "isotope": "17O", "quadrupole_coupling_size_MHz": 8.21, "highest_NQR_line_MHz": 2.24}, "O2": {"Vzz_1e21_V_per_m2": -14.3, "asymmetry": 0.79, "isotope": "17O", "quadrupole_coupling_size_MHz": 8.87, "highest_NQR_line_MHz": 2.43}, "O3": {"Vzz_1e21_V_per_m2": -16.3, "asymmetry": 0.17, "isotope": "17O", "quadrupole_coupling_size_MHz": 10.1, "highest_NQR_line_MHz": 3.01}, "O4": {"Vzz_1e21_V_per_m2": -13.3, "asymmetry": 0.85, "isotope": "17O", "quadrupole_coupling_size_MHz": 8.22, "highest_NQR_line_MHz": 2.23}, "O5": {"Vzz_1e21_V_per_m2": -15.4, "asymmetry": 0.27, "isotope": "17O", "quadrupole_coupling_size_MHz": 9.56, "highest_NQR_line_MHz": 2.83}, "N1": {"Vzz_1e21_V_per_m2": -7.45, "asymmetry": 0.17, "isotope": "14N", "quadrupole_coupling_size_MHz": 3.68, "highest_NQR_line_MHz": 2.92}, "N2": {"Vzz_1e21_V_per_m2": -7.4, "asymmetry": 0.18, "isotope": "14N", "quadrupole_coupling_size_MHz": 3.66, "highest_NQR_line_MHz": 2.9}, "H1": {"Vzz_1e21_V_per_m2": 3.48, "asymmetry": 0.12, "isotope": "2H", "quadrupole_coupling_size_MHz": 0.24, "highest_NQR_line_MHz": 0.188}, "H2": {"Vzz_1e21_V_per_m2": 3.64, "asymmetry": 0.14, "isotope": "2H", "quadrupole_coupling_size_MHz": 0.252, "highest_NQR_line_MHz": 0.197}, "H3": {"Vzz_1e21_V_per_m2": 3.71, "asymmetry": 0.13, "isotope": "2H", "quadrupole_coupling_size_MHz": 0.256, "highest_NQR_line_MHz": 0.2}, "H4": {"Vzz_1e21_V_per_m2": 3.78, "asymmetry": 0.12, "isotope": "2H", "quadrupole_coupling_size_MHz": 0.261, "highest_NQR_line_MHz": 0.204}, "H5": {"Vzz_1e21_V_per_m2": 3.59, "asymmetry": 0.12, "isotope": "2H", "quadrupole_coupling_size_MHz": 0.248, "highest_NQR_line_MHz": 0.193}, "H6": {"Vzz_1e21_V_per_m2": 3.74, "asymmetry": 0.11, "isotope": "2H", "quadrupole_coupling_size_MHz": 0.259, "highest_NQR_line_MHz": 0.201}, "Cl1": {"Vzz_1e21_V_per_m2": 36.5, "asymmetry": 0.25, "Vzz_axis": "towards a neighbouring C", "isotope": "35Cl", "quadrupole_coupling_size_MHz": 72.1, "highest_NQR_line_MHz": 36.4}, "Cl2": {"Vzz_1e21_V_per_m2": 36.7, "asymmetry": 0.25, "Vzz_axis": "towards a neighbouring C", "isotope": "35Cl", "quadrupole_coupling_size_MHz": 72.5, "highest_NQR_line_MHz": 36.6}}}, "structure": {"cell": {"a": 7.745, "b": 7.88, "c": 10.285, "alpha": 94.23, "beta": 106.7, "gamma": 109.37}, "sites": [["Li", "2i", 0.1489, 0.3182, 0.0084], ["C", "2i", 0.1282, 0.3397, 0.4033], ["C", "2i", 0.1711, 0.4045, 0.5401], ["C", "2i", 0.2416, 0.4369, 0.3213], ["C", "2i", 0.3309, 0.5767, 0.6138], ["C", "2i", 0.3939, 0.6129, 0.3912], ["C", "2i", 0.4259, 0.1458, 0.4017], ["C", "2i", 0.4358, 0.6794, 0.5304], ["C", "2i", 0.4874, 0.7127, 0.3063], ["O", "2i", 0.1269, 0.8362, 0.0576], ["O", "2i", 0.1943, 0.5391, 0.9393], ["O", "2i", 0.2066, 0.3744, 0.1991], ["O", "2i", 0.3197, 0.1804, 0.006], ["O", "2i", 0.3706, 0.6346, 0.7386], ["N", "2i", 0.3155, 0.0034, 0.3403], ["N", "2i", 0.4433, 0.2134, 0.7696], ["H", "2i", 0.1809, 0.9476, 0.023], ["H", "2i", 0.1826, 0.6487, 0.98], ["H", "2i", 0.1907, 0.8731, 0.1573], ["H", "2i", 0.2356, 0.5659, 0.86], ["H", "2i", 0.3766, 0.1903, 0.9322], ["H", "2i", 0.4266, 0.2342, 0.0929], ["Cl", "2i", 0.0353, 0.2892, 0.6321], ["Cl", "2i", 0.0628, 0.8566, 0.6825]], "relaxed_in": "r²SCAN+rVV10", "starting_structure": "a measured one from the Crystallography Open Database"}, "ground_state": {"method": "r²SCAN+rVV10", "program": "dft", "energy_above_hull_meV_per_atom": 311, "magnetic_order": "none"}, "notes_on_the_results": {"notes": ["By Löwdin's projections, Cl1's p orbital along the axis of Vzz holds 1.24 electrons, and the two across it 1.91 each on average; Cl2's p orbital along the axis of Vzz holds 1.23 electrons, and the two across it 1.91 each on average. These counts move charge from anions to cations, so they compare only between sites with like neighbours, and to about 0.03 electron. In our tests such counts followed large changes of a gradient, but not always those of about 10%.", "Where the asymmetry is near 1, Vzz's sign and axis say little.", "The remaining notes are on the crystal's structure and ground state.", "In our tests on crystals of molecules, so narrow a gap in r²SCAN+rVV10 was typically 25 to 40% narrower than HSE06's, which may itself be too narrow."]}, "run_times": {"this_property": ["r²SCAN+rVV10 single point with electric field gradients (48 atoms, 80 k-points): 16 s on 16 vCPUs (AMD EPYC).", "r²SCAN+rVV10 single point (48 atoms, 80 k-points): 53 s on 16 vCPUs (Intel Xeon).", "Together these used 18 vCPU-minutes."]}}